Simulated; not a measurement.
{"formula": "NaPu5Br12", "space_group": "C2/m", "property": "plasma frequency and Fermi velocity", "method": {"name": "r²SCAN+rVV10", "program": "The DFT code and BoltzTraP2 26.3.1", "known_error": "In our tests on 28 metals, its plasma frequencies missed the measured ones by 13% in the median and were mostly too high, most of all in the magnets Fe and FeSn, at 1.7 and 2.6 times the measured."}, "notes": ["BoltzTraP2 interpolated the bands from 774 irreducible k-points. The sums over the Fermi surface are at 300 K, without spin–orbit coupling. The plasma frequency is Drude's, unscreened. All electrons are taken to have one mean free path λ, which isn't calculated. Correlations that make electrons heavier are left out.", "In reality an actinide's 5f bands are much changed by spin–orbit coupling and by correlation, which are left out, so these figures are only a rough guide wherever those bands reach the Fermi level.", "These are the figures of the magnetic order that is given, and can change much with that order.", "The remaining notes are on the crystal's structure and ground state.", "A partly filled 5f shell has several states in r²SCAN, and a calculation can end in one that is up to 0.1 eV per atom above the lowest, with another gap and another ranking of the magnetic orders. In our tests, r²SCAN's volumes for metals with moments on plutonium ran from 6% too small to 10% too large. In our tests, r²SCAN put plutonium's dihalides, Pu₂Cl₅ and Pu₂Br₅ 50 to 150 meV per atom below mixtures of the metal and the trihalide. That is doubtful, since a study of the phase diagram of Pu and PuCl₃ found no lower chloride (Los Alamos report LADC-5728).", "The ground state's moments on plutonium are the spins alone, without the orbital moments that spin–orbit coupling brings. The real moments on plutonium, and their order, may be quite different, and in many such metals they vanish.", "DFT can miss strong correlation in the 5f bands of plutonium, so the real states at the Fermi level may be quite different.", "Without a U, r²SCAN+rVV10 can turn an insulating oxide or halide with moments into a metal.", "r²SCAN+rVV10 can give a metal moments that are too large, or that the real one lacks, and can choose the wrong order."], "caution": "Some of these results are doubtful; see the notes after them.", "values": {"plasma_frequency_eV": 0.41, "rms_fermi_velocity_1e5_m_per_s": 0.59, "resistivity_times_mean_free_path_1e-16_ohm_m2": 184, "lowest_plasma_frequency_eV": 0.04, "highest_plasma_frequency_eV": 0.56, "resistivity_times_mean_free_path_along_best_axis_1e-16_ohm_m2": 107, "resistivity_times_mean_free_path_along_worst_axis_1e-16_ohm_m2": null, "spin_polarisation_of_current_percent": 100}, "structure": {"cell": {"a": 7.609, "b": 13.127, "c": 12.42, "beta": 101.76}, "sites": [["Na", "2a", 0, 0, 0], ["Pu", "2d", 0, 0.5, 0.5], ["Pu", "4g", 0, 0.3335, 0], ["Pu", "4h", 0, 0.1669, 0.5], ["Br", "4i", 0.2096, 0, 0.6297], ["Br", "4i", 0.3772, 0, 0.1282], ["Br", "8j", 0.2102, 0.3336, 0.6299], ["Br", "8j", 0.1244, 0.1675, 0.8718]], "relaxed_in": "r²SCAN+rVV10", "starting_structure": "a calculated one from the Alexandria database"}, "ground_state": {"method": "r²SCAN+rVV10", "program": "dft", "energy_above_hull_meV_per_atom": 37, "magnetic_order": "ferromagnetic", "kind_of_order_is_decided_in_this_method": false}, "notes_on_the_results": {"notes": ["The plasma frequency is 0.56 eV along b, 0.45 along a and 0.04 normal to the ab plane, with a root mean square of 0.41.", "The resistivity times λ is 107 × 10⁻¹⁶ Ω m² along b, 145 along a and 21000 normal to the ab plane, with a harmonic mean of 184. A product of over 999 isn't given as a value, since it is only rough, and the k-mesh's noise can make it far too low.", "The mean plasma frequency is 0.41 eV for the majority spin and 0.00 eV for the minority spin, which add in squares. In these sums the two spins have 0.65 and 0.00 states per eV and atom. With one relaxation time, the current's spin polarisation is 100%, in favour of the majority spin.", "A plasma frequency under 0.2 eV may be mostly the k-mesh's noise.", "The remaining notes are on the crystal's structure and ground state.", "The magnetic order is undecided, since the states that were compared may fill their orbitals differently."]}, "run_times": {"this_property": ["r²SCAN+rVV10 single point with band energies, 13 runs (18 atoms, 168 k-points, spin-polarised): from 8.2 min (bands at 42 k-points) to 19 min (bands at 320 k-points) on 16 vCPUs (Intel Xeon), summing to 2.7 h.", "BoltzTraP2, band interpolation and Boltzmann transport, 4 runs (18 atoms, 17 bands): from 3 s (42 irreducible k-points) to 7 s (774 irreducible k-points) on 4 vCPUs, summing to 17 s.", "Together these used 43 vCPU-hours."]}}